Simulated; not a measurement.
{"material": "amorphous La₃₈Nb₃₄Hf₂₈ oxide", "nominal_atomic_percent": {"Hf": 9.4, "La": 12.75, "Nb": 11.41, "O": 66.44}, "how_its_cells_were_made": "The learned potential PET-MAD-S 1.6 cooled 6 melts of about 99 atoms (starting temperature 4300 to 4500 K) at 94 to 98 K/ps, with its pressure corrected to DFT's, to 45% of their starting temperature, and then to 300 K in a few ps. VASP, in r²SCAN+rVV10 without spin, then relaxed each glass's atoms and volume at 0 K. Springs kept the hot anions from pairing. So fast a quench leaves more disorder than a real glass has, and the composition may really crystallise or unmix.", "cell": "Number 2 of 6. One cell's values scatter about the glass's.", "atoms_in_the_cell": {"Hf": 9, "La": 12, "Nb": 12, "O": 66}, "structure": {"method": "A learned potential's quench, last relaxed in r²SCAN+rVV10 by our DFT code.", "cubic_cell_side_angstrom": 11.136, "positions_angstrom": {"Hf": [[5.95, 8.86, 4.09], [3.77, 0.02, 5.23], [9.92, 6.23, 10.13], [10.93, 4.55, 5.53], [0.05, 8.8, 8.8], [4.61, 1.39, 2.64], [5.16, 11.13, 10.82], [9.0, 3.34, 10.35], [1.22, 8.32, 5.79]], "La": [[6.56, 6.56, 1.5], [3.11, 9.35, 1.85], [5.47, 2.43, 7.96], [9.11, 7.7, 5.87], [1.35, 3.72, 1.97], [5.57, 6.23, 8.92], [10.85, 8.17, 2.08], [0.38, 0.5, 3.93], [0.21, 0.24, 0.14], [1.73, 4.9, 8.91], [9.57, 0.77, 7.86], [6.28, 4.65, 4.76]], "Nb": [[9.5, 5.23, 2.08], [3.28, 6.37, 3.63], [5.87, 10.02, 7.58], [2.38, 0.69, 8.17], [8.36, 4.08, 7.3], [7.63, 0.96, 5.01], [3.1, 8.67, 9.51], [4.21, 3.69, 10.98], [8.17, 8.85, 9.93], [7.55, 2.73, 1.94], [2.53, 3.09, 5.34], [7.69, 10.53, 1.98]], "O": [[4.28, 4.24, 8.99], [7.42, 9.0, 8.04], [3.33, 6.84, 9.57], [2.05, 7.02, 2.41], [5.15, 9.61, 5.79], [9.52, 0.7, 5.39], [9.69, 10.1, 9.49], [10.76, 4.35, 10.0], [7.7, 4.55, 2.75], [9.49, 8.06, 11.1], [6.84, 7.31, 4.9], [0.17, 6.46, 6.06], [4.31, 3.3, 5.89], [7.27, 10.16, 11.05], [0.54, 6.87, 9.34], [10.89, 8.53, 4.38], [3.37, 10.86, 9.49], [3.04, 1.55, 3.94], [2.17, 1.26, 6.25], [2.43, 4.29, 11.02], [4.92, 5.47, 3.15], [2.87, 7.09, 5.28], [6.07, 0.11, 8.98], [4.79, 8.65, 8.32], [4.39, 9.13, 10.97], [10.92, 5.93, 1.01], [3.76, 0.35, 1.08], [9.46, 3.25, 1.39], [4.5, 10.47, 3.38], [2.15, 9.96, 4.97], [6.32, 0.74, 1.45], [10.77, 9.15, 6.88], [4.5, 7.87, 3.09], [1.62, 4.18, 6.57], [2.34, 2.32, 8.86], [4.85, 2.0, 10.3], [5.68, 1.04, 4.68], [7.28, 0.14, 6.68], [2.02, 8.77, 7.82], [5.34, 5.17, 0.06], [9.46, 10.35, 1.6], [5.98, 2.89, 2.96], [10.7, 4.9, 3.52], [8.85, 6.89, 2.65], [0.97, 10.11, 2.12], [7.61, 2.76, 5.74], [4.29, 0.37, 7.19], [0.69, 11.12, 8.57], [6.94, 7.46, 10.36], [0.64, 1.64, 1.86], [9.94, 1.66, 10.09], [6.48, 4.71, 7.22], [10.12, 3.31, 7.0], [7.94, 2.57, 8.51], [3.78, 2.97, 1.58], [7.56, 10.2, 4.01], [8.59, 5.06, 8.89], [7.2, 2.87, 0.15], [9.38, 7.61, 8.63], [8.89, 5.25, 5.8], [8.49, 5.37, 0.3], [0.67, 2.83, 4.55], [2.58, 4.52, 3.95], [6.75, 8.88, 2.11], [1.47, 9.14, 10.48], [8.25, 1.24, 2.99]]}}, "density": {"method": "The volume that VASP's r²SCAN+rVV10 gave after the learned potential's quench.", "known_error": "It was 4% from the measured density (root mean square) in 45 oxide glasses and dense films.", "g_per_cm3": 6.55}, "thermal_conductivity": {"method": "Calculated by the harmonic theory of Allen and Feldman, in r²SCAN+rVV10 without spin, by our plane-wave PAW DFT code. That relaxed the cell's atoms again at its volume, to 0.003 eV/Å, and found its force constants by perturbation theory, at 500 eV and Γ. They were interpolated to 4×4×4 wavevectors, with the long-ranged forces of the Born charges. A mode's diffusivity sums its couplings to the others by the heat flux, and we gave that sum's delta function a Gaussian's standard deviation of 1 meV, which is four spacings of the lower half of the modes. The modes have Bose–Einstein statistics, and the structure is frozen at every temperature. Anharmonicity, the long free paths of sound waves, any electrons' heat and a film's interfaces are left out.", "known_error": "It usually reads low, and it failed its check on films. For about 55 bulk oxide glasses at room temperature, it gave a median 0.8 of the measured value, and 0.65 to 1.1 for eight in ten. About a quarter of those were measured as diffusivities, which we multiplied by our own heat capacities. For 19 oxide and nitride films the median was 0.8 too, but that range was 0.5 to 1.6, and it predicted the changes between one laboratory's films no better than assuming none. In–Zn and In–Ga–Zn oxides read 0.45 to 0.75, and no oxide of Hf or Zr could be checked. Other temperatures are nearly unchecked, and the cold values can be much lower still, as Si₃N₄'s was at 100 K.", "at_300_k_w_per_m_k": 0.759, "along_x_y_and_z_at_300_k_w_per_m_k": [0.717, 0.791, 0.769], "by_temperature_w_per_m_k": {"100 K": 0.387, "150 K": 0.528, "200 K": 0.631, "250 K": 0.706, "300 K": 0.759, "400 K": 0.825, "500 K": 0.862, "600 K": 0.884}}, "dielectric_response": {"method": "Perturbation theory in r²SCAN+rVV10 by our DFT code, on a shifted 2×2×2 mesh, with the ions' part from the harmonic modes at Γ. One soft mode can dominate that part in a cell.", "known_error": "These weren't themselves checked against measurements. In 356 oxide cells both constants were a median 2% above those of a method in VASP, whose static constant erred by about 25% against measured oxides. That one was 1.6 to 1.8 times too high for five of nine films with much La or Zr, and only 0.4 to 0.6 of the four highest measured constants, those of Nb₂O₅, SrTa₂O₆, LaLuO₃ and a bismuth borate.", "electronic_dielectric_constant": 4.49, "static_dielectric_constant": 25.4, "mean_born_charges_e": {"Hf": 5.01, "La": 4.39, "Nb": 5.84, "O": -2.54}}, "run_times": ["r²SCAN+rVV10 relaxation, perturbation theory with a field and Allen–Feldman sums in our DFT code (99 atoms): 657 s on 16 vCPUs (AMD EPYC)."]}